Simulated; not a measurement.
{"formula": "Cr3Ni4Rh4", "space_group": "Immm", "property": "Bader charges", "method": {"name": "r²SCAN, with Bader's analysis of the density", "program": "our DFT code", "known_error": "In our tests on over 100 crystals, our DFT code's and VASP's mean charges of an element differed by 0.01 e in the median, and by about 0.3 e at most, in perchlorates, where our DFT code's match a calculation with all the electrons."}, "notes": ["Sites are numbered by element in the order of the structure's list, and are given only where an element's atoms differ by 0.05 e or more.", "A Bader charge is not an oxidation state: in a salt it's usually smaller, and in an alloy it also counts how the atoms share the space.", "Our own script averages the atoms' charges, and gives any maximum of the density on a bond between two like atoms of a non-metal or metalloid to those atoms.", "Electrons between the atoms, as in an electride, count as an atom's unless the density has a maximum there.", "The remaining notes are on the crystal's structure and ground state.", "r²SCAN puts the magnetic metals Cr, Fe and Co too low in energy beside many of their compounds, so one that has been made can seem unstable, most of all where that element is among its competing phases.", "r²SCAN can give a metal moments that are too large, or that the real one lacks, and can choose the wrong order."], "values": {"mean_charges_e": {"Cr": 0.87, "Ni": -0.06, "Rh": -0.59}, "charges_of_unlike_sites_e": {"Ni1": -0.19, "Ni2": 0.07}, "mean_basin_volumes_Å3": {"Cr": 9.9, "Ni": 11.2, "Rh": 15.5}}, "structure": {"cell": {"a": 2.649, "b": 3.574, "c": 28.835}, "sites": [["Cr", "2a", 0, 0, 0], ["Cr", "4i", 0, 0, 0.3633], ["Ni", "4i", 0, 0, 0.0934], ["Ni", "4i", 0, 0, 0.2701], ["Rh", "4i", 0, 0, 0.1828], ["Rh", "4i", 0, 0, 0.4522]], "relaxed_in": "r²SCAN", "starting_structure": "a calculated one from the Alexandria database"}, "ground_state": {"method": "r²SCAN", "program": "our DFT code", "energy_above_hull_meV_per_atom": 69, "magnetic_order": "ferrimagnetic", "kind_of_order_is_decided_in_this_method": null}, "run_times": {"this_property": ["Our DFT code, r²SCAN single point with Bader charges (22 atoms, 360 k-points, spin-polarised): 16 min on 16 vCPUs (Intel Xeon)."]}}